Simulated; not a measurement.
{"formula": "InAsS3", "space_group": "Cmc2_1", "property": "electric field gradients and quadrupole couplings", "method": {"name": "r²SCAN+rVV10", "program": "dft", "known_error": "In our tests on 74 crystals, 83 quadrupole couplings of various elements lay typically 10% from the measured ones, and within 25% four times in five, though small ones can be far off."}, "notes": ["The gradients are for atoms at rest. Vzz is the tensor's principal value of largest size. A coupling is the size of eQVzz/h, for the isotope's tabulated quadrupole moment Q (Stone, IAEA, INDC(NDS)-0833, 2021). A site's number counts its element's sites in the structure's order.", "Spin–orbit coupling is left out, which can move the gradients at and beside In. In our tests it moved some heavy elements' by next to nothing, and Bi's in Bi₂Se₃ by over half.", "The remaining notes are on the crystal's structure and ground state.", "The gap in r²SCAN+rVV10 is typically 20 to 30% too narrow, by our tests."], "caution": "Some of these results are doubtful; see the notes after them.", "values": {"sites": {"In": {"Vzz_1e21_V_per_m2": 5.05, "asymmetry": 0.09, "isotope": "115In", "quadrupole_coupling_size_MHz": 94.3, "highest_NQR_line_MHz": 15.7}, "As": {"Vzz_1e21_V_per_m2": -7.82, "asymmetry": 0.36, "Vzz_axis": "at 28° to its shortest bond (to S)", "isotope": "75As", "quadrupole_coupling_size_MHz": 58.8, "highest_NQR_line_MHz": 30.0}, "S1": {"Vzz_1e21_V_per_m2": 8.8, "asymmetry": 0.93, "isotope": "33S", "quadrupole_coupling_size_MHz": 14.8, "highest_NQR_line_MHz": 8.38}, "S2": {"Vzz_1e21_V_per_m2": -4.11, "asymmetry": 0.33, "isotope": "33S", "quadrupole_coupling_size_MHz": 6.9, "highest_NQR_line_MHz": 3.51}, "S3": {"Vzz_1e21_V_per_m2": 9.63, "asymmetry": 0.21, "isotope": "33S", "quadrupole_coupling_size_MHz": 16.2, "highest_NQR_line_MHz": 8.14}}}, "structure": {"cell": {"a": 3.692, "b": 18.704, "c": 6.313}, "sites": [["In", "4a", 0, 0.164, 0], ["As", "4a", 0, 0.3546, 0.001], ["S", "4a", 0, 0.0803, 0.3419], ["S", "4a", 0, 0.2505, 0.6501], ["S", "4a", 0, 0.4137, 0.3225]], "relaxed_in": "r²SCAN+rVV10", "starting_structure": "a calculated one from the Alexandria database"}, "ground_state": {"method": "r²SCAN+rVV10", "program": "dft", "energy_above_hull_meV_per_atom": 40, "magnetic_order": "none"}, "notes_on_the_results": {"notes": ["By Löwdin's projections, As's p orbital along the axis of Vzz holds 0.91 electrons, and the two across it 0.84 each on average. These counts move charge from anions to cations, so they compare only between sites with like neighbours, and to about 0.03 electron. In our tests an imbalance of under 0.2 electron followed the gradient poorly.", "Where the asymmetry is near 1, Vzz's sign and axis say little."]}, "run_times": {"this_property": ["r²SCAN+rVV10 single point with electric field gradients (10 atoms, 200 k-points): 25 s on 4 vCPUs (AMD EPYC).", "r²SCAN+rVV10 single point (10 atoms, 200 k-points): 28 s on 4 vCPUs (AMD EPYC).", "Together these used 3.5 vCPU-minutes."]}}